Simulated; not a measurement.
{"formula": "Na3AcBi2S6", "space_group": "C2/m", "property": "band gap", "method": {"name": "HSE06, without phonons or spin–orbit coupling, but for the values that name the coupling", "program": "dft", "known_error": "In our tests on 56 compounds of Tl, Pb or Bi, HSE06 without spin–orbit coupling missed the measured gap by 0.5 eV on average, and was usually too wide."}, "notes": ["HSE06's band edges were sought on its k-mesh, at points where the ground state's bands lie at or near their edges, and where its own levels pointed to a narrower gap. So a place that symmetry doesn't fix is usually taken from those bands, and is only rough.", "The change that spin–orbit coupling makes to the gap is from HSE06 made self-consistent with it.", "In our tests on 16 gaps under 4 eV, HSE06 with the coupling was 0.2 eV narrower than measured on average, and it can be 1 eV narrower in an ionic crystal.", "Coordinates of k are in the reciprocal axes of the conventional cell."], "values": {"band_gap_eV": 3.05, "gap_type": "indirect", "valence_top_at": "zone-boundary point k = (0, 1, 0)", "conduction_bottom_at": "near k = (0.02, 0, 0.34)", "least_direct_gap_eV": 3.18, "least_direct_gap_at": "zone-boundary point k = (0, 0, 0.5)", "band_gap_with_spin_orbit_eV": 2.31, "least_direct_gap_with_spin_orbit_eV": 2.44}, "structure": {"cell": {"a": 7.15, "b": 12.396, "c": 7.082, "beta": 109.65}, "sites": [["Na", "2a", 0, 0, 0], ["Na", "4g", 0, 0.3309, 0], ["Bi", "4h", 0, 0.1669, 0.5], ["Ac", "2d", 0, 0.5, 0.5], ["S", "4i", 0.2352, 0, 0.7451], ["S", "8j", 0.2465, 0.1736, 0.2585]], "relaxed_in": "r²SCAN+rVV10", "starting_structure": "a calculated one from the Alexandria database"}, "ground_state": {"method": "r²SCAN+rVV10", "program": "dft", "energy_above_hull_meV_per_atom": 0, "band_gap_eV": 2.7, "band_gap_with_spin_orbit_eV": 1.97, "magnetic_order": "none"}, "run_times": {"this_property": ["HSE06 single point with band energies, 2 runs (12 atoms): 18 s (18 k-points, bands at 3 k-points) and 29 s (36 k-points, bands at 6 k-points) on 16 vCPUs (AMD EPYC).", "HSE06+SOC single point with band energies (12 atoms, 18 k-points, bands at 3 k-points): 6.8 min on 32 vCPUs (AMD EPYC).", "Together these used 3.8 vCPU-hours."]}}